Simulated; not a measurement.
{"formula": "AcMnIO6", "space_group": "P312", "property": "band gap", "method": {"name": "HSE06, without phonons or spin–orbit coupling, but for the values that name the coupling", "program": "dft", "known_error": "We have no test on such magnets, and in our tests on 44 magnetic insulators of 3d metals HSE06 missed the measured gap by 0.7 eV on average."}, "notes": ["Whether the gap is direct is judged in the zone of the magnetic cell, which is twice as large as the crystal's primitive cell and folds its bands.", "That is with the moments along c, and is only an estimate, since a magnet's band edges may be other states in the two methods.", "The remaining notes are on the crystal's structure and ground state.", "r²SCAN can choose the wrong magnetic order, or give one to a crystal that really has none."], "structure": {"cell": {"a": 5.399, "c": 5.245}, "sites": [["Mn", "1a", 0, 0, 0], ["Ac", "1d", "1/3", "2/3", 0.5], ["I", "1e", "2/3", "1/3", 0], ["O", "6l", 0.3712, 0.0561, 0.7945]], "relaxed_in": "r²SCAN", "starting_structure": "a calculated one from the Alexandria database"}, "values": {"band_gap_eV": 2.42, "gap_type": "indirect", "least_direct_gap_eV": 2.47, "band_gap_with_spin_orbit_eV": 2.43}, "ground_state": {"method": "r²SCAN", "program": "dft", "energy_above_hull_meV_per_atom": 153, "band_gap_eV": 0.88, "band_gap_with_spin_orbit_eV": 0.89, "magnetic_order": "antiferromagnetic"}, "notes_on_the_results": {"notes": ["The gap with spin–orbit coupling is HSE06's, plus the 0.01 eV that the coupling adds to the gap in r²SCAN on this structure."]}, "run_times": {"this_property": ["HSE06 single point with band energies (18 atoms, 30 k-points, bands at 4 k-points, spin-polarised): 91 s on 32 vCPUs (Intel Xeon)."]}}